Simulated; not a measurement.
{"subject": "Diffusion of one Ir adatom on two layers of pseudomorphic Rh on Ir(111)", "series": ["Adatoms on two layers of pseudomorphic Rh on Ir(111), in which the adatom changes", "Ir adatoms on Ir(111), with a pseudomorphic cap beneath them, in which the cap changes"], "substrate": "The cell has Ir₄₈Rh₃₂ and one adatom, in 10.83 × 10.83 Å at 60°, and is 24.4 Å high. It was cut from the fcc crystal (a = 3.830 Å in PBEsol), with close-packed rows along x, and its lowest 32 atoms are held. The added element's arrangement is a chosen model, begun on the sites that continue the metal's own stacking, and wasn't compared with others, such as mixed, clustered or misfitted ones. The clean slab was relaxed in each semilocal method, also from one random shake, which found nothing lower by over 0.02 eV. No other reconstruction was tried, whatever the real face does.", "method": {"PBEsol": "Plane-wave PAW in the DFT code, with a cutoff of 420 eV (the middle of a smooth one), 3 × 3 k-points centred on Γ, Gaussian smearing of 0.15 eV extrapolated to zero, and a dipole correction. Spin is collinear, with a free moment. Each site and saddle is converged to 0.03 eV/Å on DFT's own forces, and each saddle's DFT curvature along its path is negative or nearly zero, unless a doubt says otherwise. Forces had an SCF tolerance of 1e-6 eV an atom, which is looser than the default. Each energy had the default, and the program's search for lower electronic states. In a magnetic slab that search keeps the order of the slab's moments.", "r²SCAN+rVV10": "Converged in the same way at its own lattice constant (+0.1%), with a cutoff of 570 eV. Its points began at PBEsol's, and it had no search of its own for other sites or paths.", "RPBE": "Converged in the same way at its own lattice constant (+1.5%), with a cutoff of 420 eV. Its points began at PBEsol's, and it had no search of its own for other sites or paths.", "search": "The learned potential PET-MAD-S v1.6.0, corrected to this case's 11 PBEsol points, proposed the structures. From 6 unlike places it found 2 sites and traced 2 paths between sites, and 4 exchanges with one surface atom, of which DFT followed the lowest if it came within about 0.6 eV of the hops. Every energy here is DFT's, but which sites a saddle joins, and the stability of each point in other directions, rest on that corrected potential. An exchange that DFT didn't follow can still end far below the adatom's lowest site.", "left_out": "The energies have no zero-point or thermal part, and no spin–orbit coupling. The cell is neutral, and the surface has no defects but those named."}, "known_errors": ["No measurement on a strained, capped, alloyed or partly covered metal was compared. Against 87 measured barriers on flat faces, mostly of metals, r²SCAN+rVV10's median error is 26% (0.08 eV), more often too high than too low, which misses our mark of 20%. Between cases that share an adatom or a substrate and differ by over 0.1 eV, it has the right order in 169 of 186 pairs, with a mean error of 47% of the mean difference. The measurements have errors too, and those of different laboratories sometimes differ severalfold. On the 67 that all three have, the median errors are 25% in r²SCAN+rVV10, 26% in PBEsol and 19% in RPBE.", "Against 26 measured adsorption energies of metal atoms, nearly all on metals, r²SCAN+rVV10's median error is 26% (0.53 eV; always guessing the measured median gives 15%), and it binds too strongly in 21. That misses our mark of 10%.", "A harder search from other starts, begun on another potential, was made for 24 random cases of this sort. It changed none of 31 barriers by over 0.03 eV, and 2 more had a value in only one of the searches. Rearranged structures are only met by chance, and it met one over 0.1 eV below the usual search's lowest in 1 of those cases. In one its lowest site was 1.6 eV (20%) higher.", "In 15 random cases on flat metals, two more layers with a finer k-mesh and more vacuum changed barriers by a mean of 0.01 eV (2% of their mean size) and at most 0.03 eV, and adsorption energies by a mean of 0.04 eV (1% or less of their mean size) and at most 0.14 eV. In 1 case the larger cell gave no barrier. In one more the two cells' lowest sites were unlike structures, 2.8 eV apart.", "In 11 random cases on flat metals, a wider cell changed barriers by a mean of 0.01 eV (3% of their mean size) and at most 0.07 eV, and adsorption energies by a mean of 0.04 eV (1% of their mean size) and at most 0.11 eV. In one more the two cells' lowest sites were unlike structures, 1.1 eV apart."], "meanings": "An adsorption energy is from the clean slab and the free atom, and is negative where the atom binds. A barrier for hopping is the highest saddle on the lowest route that was found from the adatom's lowest site to a copy of it, less that site's energy. A structure counts as rearranged, and not as a site, if an atom of the slab has left its place, or if the adatom lies over 2 Å below where it would touch the slab from above (by covalent radii).", "doubts": ["Some of these results are doubtful; see the notes after them."], "energies_eV": {"barrier for hopping, in the easiest direction": {"PBEsol": 0.375, "r²SCAN+rVV10": 0.29, "RPBE": 0.313}, "adsorption energy": {"PBEsol": -6.162, "r²SCAN+rVV10": -5.44, "RPBE": -4.687}}, "agreement_between_methods": ["The barrier for hopping spans 0.085 eV among these 3 methods, or 26% of their mean size.", "The adsorption energy spans 1.475 eV among these 3 methods, or 27% of their mean size.", "They agree on the sign of each energy that more than one of them gives."], "rates_per_second": {"about": "At 25, 100, 250 and 400 °C, for crossing one copy of that saddle from the site that its barrier counts from, by transition-state theory with no tunnelling or recrossing. Every method takes PBEsol's prefactors, which treat the adatom alone, on a held slab, as a quantum harmonic oscillator. The prefactors haven't been checked against measurements, and an error of 0.1 eV in a barrier changes a rate 49-fold at 25 °C and 5.6-fold at 400 °C.", "hopping, in the easiest direction": {"prefactor": "2.6e12, 2.6e12, 2.6e12, 2.6e12 (from vibrations of 3.0, 3.0 and 4.5 THz at the site, and 3.4 and 4.6 THz across the saddle)", "PBEsol": "1.2e6, 2.3e7, 6.4e8, 4.1e9", "r²SCAN+rVV10": "3.3e7, 3.2e8, 4.2e9, 1.8e10", "RPBE": "1.4e7, 1.6e8, 2.5e9, 1.2e10", "fastest_over_slowest": "27, 14, 6.6, 4.3"}}, "routes_in_PBEsol": {"barrier for hopping, in the easiest direction": "Routes of this height span the whole plane. On the corrected potential one of them has 2 moves, of 1.6 and 1.6 Å, and advances by (-1.4, 2.3) Å."}, "sites_and_saddles_in_PBEsol": {"lowest site": {"place": "an hcp hollow (above an atom of the second layer)", "nearest_neighbours_A": "3 Rh at 2.38", "height_over_the_clean_slab's_outermost_atom_A": 1.67, "most_displaced_atom_of_the_slab": "Rh, by 0.20 Å", "adatom's_Bader_charge_e": -0.11, "adatom's_Hirshfeld_moment_muB": 0.0, "change_in_the_work_function_eV": -0.29, "atoms_around_the_adatom_A": "Ir 0.00 0.00 0.00; Rh 0.00 -1.75 -1.61; Rh -1.52 0.88 -1.61; Rh 1.52 0.88 -1.61; Rh 2.72 -1.57 -1.67; Rh -2.72 -1.57 -1.67; Rh 0.00 3.14 -1.67; Rh 0.00 0.00 -3.76"}, "saddle of the hop": {"energy_over_the_lowest_site_eV": 0.375, "place": "a bridge", "nearest_neighbours_A": "2 Rh at 2.35, 1 Rh at 2.76", "height_over_the_clean_slab's_outermost_atom_A": 1.79, "most_displaced_atom_of_the_slab": "Rh, by 0.20 Å", "adatom's_Bader_charge_e": -0.12, "adatom's_Hirshfeld_moment_muB": 0.68, "cell's_moment_muB": 1.42, "change_in_the_work_function_eV": -0.3, "adatom's_rough_share_of_the_motion_along_the_path": 0.89, "atoms_around_the_adatom_A": "Ir 0.00 0.00 0.00; Rh 0.83 -1.31 -1.77; Rh -0.72 1.37 -1.77; Rh -1.90 -1.09 -1.69; Rh 2.06 1.19 -1.71; Rh -0.61 -3.52 -1.79; Rh -3.35 1.23 -1.79; Rh 0.75 0.43 -3.91; Rh 3.49 -1.14 -1.79; Rh 0.76 3.60 -1.79"}, "other site 1": {"energy_over_the_lowest_site_eV": 0.142, "place": "an fcc hollow (above no atom of the second layer)", "nearest_neighbours_A": "3 Rh at 2.39", "height_over_the_clean_slab's_outermost_atom_A": 1.75, "most_displaced_atom_of_the_slab": "Rh, by 0.18 Å", "adatom's_Bader_charge_e": -0.11, "adatom's_Hirshfeld_moment_muB": 0.3, "cell's_moment_muB": 0.65, "change_in_the_work_function_eV": -0.29, "atoms_around_the_adatom_A": "Ir 0.00 0.00 0.00; Rh 1.49 -0.86 -1.66; Rh -1.49 -0.86 -1.66; Rh 0.00 1.72 -1.66; Rh 0.00 -3.16 -1.74; Rh 2.73 1.58 -1.74; Rh -2.73 1.58 -1.74; Rh 1.35 0.78 -3.86; Rh 0.00 -1.55 -3.86; Rh -1.35 0.78 -3.86"}}, "clean_surface": {"work_function_eV": {"PBEsol": 5.28, "r²SCAN+rVV10": 5.21, "RPBE": 4.96}, "top_layer's_d_band_centre_from_the_Fermi_level_eV": {"PBEsol": {"Rh": -1.76}}, "largest_Hirshfeld_moment_of_an_atom_muB": {"PBEsol": 0.0, "r²SCAN+rVV10": 0.42, "RPBE": 0.0}}, "free_atom": {"moment_muB": {"PBEsol": 3.0, "r²SCAN+rVV10": 3.0, "RPBE": 3.0}}, "notes_on_the_results": {"doubts": ["For the saddle of the hop, other site 1 and clean slab, the program warned in r²SCAN+rVV10 that it couldn't confirm the electronic state as the lowest.", "The methods give the adatom unlike spins at its lowest site, with 0.0 μB in PBEsol, 1.4 μB in r²SCAN+rVV10 and 0.8 μB in RPBE.", "The clean slab is magnetic in r²SCAN+rVV10 (up to 0.42 μB on an atom), but not in PBEsol and RPBE. That magnetism may be an error of the functional, which its values then carry."]}, "run_times": ["r²SCAN+rVV10 relaxation of a bulk metal in the DFT code (1 atoms): 12 s on 8 vCPUs (AMD EPYC).", "r²SCAN+rVV10 relaxation of a clean slab (80 atoms): 1,689 s on 16 vCPUs (AMD EPYC).", "PBEsol relaxation of a bulk metal in the DFT code (1 atoms): 8 s on 8 vCPUs (AMD EPYC).", "PBEsol relaxation of a clean slab, 2 runs (80 atoms): 50 to 298 s each on 16 vCPUs (AMD EPYC).", "search for sites and paths on the learned potential PET-MAD-S v1.6.0 (81 atoms): 543 s on 8 vCPUs (AMD EPYC).", "PBEsol single points that steer the search in the DFT code, 2 runs (81 atoms): 397 to 559 s each on 16 vCPUs (AMD EPYC).", "search for sites and paths on the learned potential PET-MAD-S v1.6.0, corrected to the DFT points so far, 2 runs (81 atoms): 196 to 272 s each on 8 vCPUs (AMD EPYC).", "PBEsol points that settle a minimum, and its search for lower states, in the DFT code, 2 runs (81 atoms): 336 to 929 s each on 16 vCPUs (AMD EPYC, Intel Xeon).", "PBEsol points that settle a saddle, and its search for lower states, in the DFT code (81 atoms): 753 s on 16 vCPUs (Intel Xeon).", "PBEsol single point of a clean slab, with the search for lower states, in the DFT code (80 atoms): 323 s on 16 vCPUs (AMD EPYC).", "PBEsol states of a free atom in the DFT code (1 atoms): 30 s on 8 vCPUs (AMD EPYC).", "PBEsol single points for the adatom's vibrations in the DFT code, 2 runs (81 atoms): 201 to 888 s each on 16 vCPUs (AMD EPYC, Intel Xeon).", "r²SCAN+rVV10 single point of a clean slab, with the search for lower states, in the DFT code (80 atoms): 945 s on 16 vCPUs (AMD EPYC).", "r²SCAN+rVV10 states of a free atom in the DFT code (1 atoms): 242 s on 8 vCPUs (AMD EPYC).", "r²SCAN+rVV10 points that settle a minimum, and its search for lower states, in the DFT code, 2 runs (81 atoms): 925 to 1,298 s each on 16 vCPUs (AMD EPYC).", "r²SCAN+rVV10 points that settle a saddle, and its search for lower states, in the DFT code (81 atoms): 1,593 s on 16 vCPUs (AMD EPYC).", "RPBE relaxation of a bulk metal in the DFT code (1 atoms): 9 s on 8 vCPUs (AMD EPYC).", "RPBE relaxation of a clean slab, 2 runs (80 atoms): 60 to 336 s each on 16 vCPUs (AMD EPYC).", "RPBE single point of a clean slab, with the search for lower states, in the DFT code (80 atoms): 445 s on 16 vCPUs (AMD EPYC).", "RPBE states of a free atom in the DFT code (1 atoms): 49 s on 8 vCPUs (AMD EPYC).", "RPBE points that settle a minimum, and its search for lower states, in the DFT code, 2 runs (81 atoms): 464 to 626 s each on 16 vCPUs (AMD EPYC).", "RPBE points that settle a saddle, and its search for lower states, in the DFT code (81 atoms): 787 s on 16 vCPUs (Intel Xeon)."]}